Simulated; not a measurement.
{"formula": "GdCrSO6", "space_group": "P-31c", "property": "relaxed structure and formation energy", "method": {"name": "r²SCAN+U (U = 1 eV on Cr)", "program": "dft", "known_error": "On oxides and halides with a U in our tests, it missed measured formation enthalpies by 0.03 eV per atom and volumes by 1% on average. Its competing phases and elements may have used any of our builds. Put on one zero, their energies agreed within 0.13 meV per atom in nine of ten, but about one magnetic run in fifty ended in another state."}, "notes": ["A learned potential took the relaxation's first steps, and DFT finished it. No distortion of lower symmetry was looked for, except any that an order of spins or orbitals brings, so the crystal may be unstable against one.", "The hull is built from a list of measured and predicted phases of these elements, in the same method. Most of those were relaxed by a learned potential and then loosely by DFT, which in a few left the potential's cell as it was.", "The energies of the metals with a U, and of O₂, F₂ and Cl₂, each have a shift that is fitted to measured formation enthalpies.", "Our list of phases has no other structure of this formula, so none was compared.", "Its gap is called direct or indirect in the zone of the magnetic cell, which is twice as large as the crystal's primitive cell and folds its bands.", "In our tests on oxides, the gap in r²SCAN with a U missed measured ones by 0.5 eV on average, and was about as often too wide as too narrow.", "r²SCAN+U can choose the wrong magnetic order, or give one to a crystal that really has none."], "values": {"formation_energy_eV_per_atom": -2.225, "energy_above_hull_meV_per_atom": 315, "band_gap_eV": 3.25, "gap_is_direct": false, "least_direct_gap_eV": 3.26, "density_g_per_cm3": 5.68, "volume_Å3_per_atom": 10.96, "magnetic_order": "antiferromagnetic", "kind_of_order_is_decided_in_this_method": true, "net_moment_μB_per_formula_unit": 0.0, "dimensions_of_bonding": 3, "is_polar": false, "nearest_neighbours_Å": {"S–O": 1.68, "Cr–O": 1.96, "Gd–O": 2.32}, "neighbours": {"Gd": "6 O at 2.32 Å [GdO₆ octahedron, angles 85 to 95°]", "Cr": "6 O at 1.96 Å [CrO₆ octahedron, angles 72 to 98°]", "S": "6 O at 1.68 Å", "O": "1 S at 1.68 Å, 1 Cr at 1.96 Å (S–O–Cr 101°) and 1 Gd at 2.32 Å"}, "shortest_distances_of_other_pairs_Å": {"Gd–Cr": 3.7}, "lowest_mixture_of_other_formulas": [{"formula": "Gd2(SO4)3", "space_group": "C2/c", "share_of_atoms": 0.472, "formation_energy_eV_per_atom": -2.393, "structure_is_by_analogy": true}, {"formula": "Cr2O3", "space_group": "R-3c", "share_of_atoms": 0.278, "formation_energy_eV_per_atom": -2.375, "structure_is_from": "the Materials Project"}, {"formula": "Gd2O2(SO4)", "space_group": "C2/c", "share_of_atoms": 0.25, "formation_energy_eV_per_atom": -3.002, "structure_is_by_analogy": true}], "energy_above_that_mixture_meV_per_atom": 315}, "structure": {"cell": {"a": 4.862, "c": 9.633}, "sites": [["Gd", "2b", 0, 0, 0], ["Cr", "2c", "1/3", "2/3", 0.25], ["S", "2d", "2/3", "1/3", 0.25], ["O", "12i", 0.0439, 0.394, 0.6497]], "relaxed_in": "r²SCAN+U (U = 1 eV on Cr)", "before_relaxation": {"source": "a calculated one from the Open Quantum Materials Database", "space_group": "P-31c", "cell": {"a": 4.884, "c": 9.475}, "sites": [["Gd", "2b", 0, 0, 0], ["Cr", "2c", "1/3", "2/3", 0.25], ["S", "2d", "2/3", "1/3", 0.25], ["O", "12i", 0.0457, 0.3942, 0.6474]]}}, "notes_on_the_results": {"notes": ["Through its 6 O, Gd shares corners with 6 Cr and 6 S. Through its 6 O, Cr shares edges with 3 S, and corners with 6 Gd. Through its 6 O, S shares edges with 3 Cr, and corners with 6 Gd.", "The formation energy is relative to ferromagnetic hcp Gd, Cr's fitted energy, orthorhombic S₈ and O₂'s fitted energy.", "Occupations of the d shells' natural orbitals, out of 1 for each spin, with U = 1 eV on Cr: Cr, majority 0.98 × 3, 0.31 × 2 and minority 0.25 × 2, 0.09 × 2, 0.07."]}, "run_times": {"relaxation_and_ground_state": ["The learned potential PET-OMat, first guess at the structure, which DFT may not use (18 atoms): 10 s on 4 vCPUs (AMD EPYC).", "r²SCAN+U single point, 9 runs (spin-polarised): from 8 s (18 atoms, 32 k-points, light settings) to 49 s (36 atoms, 16 k-points, light settings) on 4 vCPUs (Intel Xeon), summing to 3.7 min.", "r²SCAN+U single point, 3 runs (spin-polarised): from 9 s (18 atoms, 256 k-points) to 67 s (36 atoms, 128 k-points) on 16 vCPUs (Intel Xeon), summing to 89 s.", "r²SCAN+U relaxation (18 atoms, 75 k-points, spin-polarised, 5 steps): 10 s on 16 vCPUs (Intel Xeon).", "r²SCAN+U single point with band energies, 2 runs (36 atoms, 128 k-points, spin-polarised): 48 s (bands at 15 k-points) and 87 s (bands at 70 k-points) on 16 vCPUs (Intel Xeon).", "Together these used 78 vCPU-minutes."]}}